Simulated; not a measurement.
{"formula": "LiLa4CuO8", "space_group": "Cmmm", "property": "orbital make-up of the electronic states", "method": {"name": "r²SCAN, with Löwdin's projections of the states", "program": "our DFT code", "known_error": "In our tests on 61 crystals, our DFT code and VASP agreed within 0.05 eV on a centre and 1 point on a share nine times in ten, but another choice of orbitals often changes a share by 10 to 60% of itself, and typically moves a centre by 0.1 eV, or by 0.3 for an early metal's d and 0.7 for a metal's p."}, "notes": ["Our DFT code projects the states on free atoms' orbitals, made orthogonal by Löwdin's method, and our own script averages over energy, so counts and shares are approximate.", "A shell's centre is the mean energy of the middle 80% of its filled states, over all its element's atoms, and its marks are the means around their 10% and 90% points. Its count includes its share of the bonds, so a formally empty shell has one too.", "What a shell has below the lowest energy that is counted, as in the 2s bands of N, O and F, is left out, so its count can be short.", "Energies are from the valence-band top, and states are counted down to −12 eV. A shell may have gaps between its marks, so its centre is a mean and needn't be a level. Weight in a distant band can pull a mark far out, and the centre too.", "The shares of the highest filled and the lowest empty state are means over any states that are degenerate with them. Those within 0.3 eV can differ, since a flatter band nearby can outweigh that state.", "The rest of the states lies in shells that aren't named, such as most elements' outer s, or in no orbital, as between the atoms. Most metals' empty p shells aren't projected on, so their neighbours' counts and shares take in part of that weight.", "The d shell of La is wide enough to take in part of the neighbours' states, so its weight in the filled states can be too high.", "The f shell of La is empty in the free atom, so its count is mixed in from other states, and its weight in the filled states depends much on the projection.", "The remaining notes are on the crystal's structure and ground state.", "In our tests on oxides and fluorides of Cu or Ag that is beyond divalent, the gap in r²SCAN was typically 45 to 65% narrower than HSE06's, which may itself be too wide."], "caution": "The crystal's structure or ground state is in some doubt; see the notes after the results.", "values": {"filled_shells": {"La 5d": {"electrons_per_atom": 1.2, "centre_eV": -2.58, "lower_mark_eV": -4.3, "upper_mark_eV": -1.4}, "La 4f": {"electrons_per_atom": 0.2, "centre_eV": -1.73, "lower_mark_eV": -3.6, "upper_mark_eV": -0.8}, "Cu 3d": {"electrons_per_atom": 9.0, "centre_eV": -3.31, "lower_mark_eV": -5.4, "upper_mark_eV": -0.8}, "O 2p": {"electrons_per_atom": 4.9, "centre_eV": -2.19, "lower_mark_eV": -4.5, "upper_mark_eV": -0.9}}, "shares_within_0.3_eV_of_the_valence_band_top_percent": {"O 2p": 65, "Cu 3d": 26, "La 5d": 3, "La 4f": 2, "the rest": 5}, "shares_within_0.3_eV_of_the_conduction_band_bottom_percent": {"O 2p": 52, "Cu 3d": 39, "La 4f": 1, "La 5d": 1, "the rest": 6}, "shares_of_the_highest_filled_state_percent": {"O 2p": 67, "Cu 3d": 26, "La 4f": 2, "La 5d": 1, "the rest": 5}, "shares_of_the_lowest_empty_state_percent": {"O 2p": 49, "Cu 3d": 41, "La 4f": 1, "La 5d": 1, "the rest": 8}}, "structure": {"cell": {"a": 5.267, "b": 13.195, "c": 5.259}, "sites": [["Li", "2a", 0, 0, 0], ["La", "4i", 0, 0.3609, 0], ["La", "4j", 0, 0.1377, 0.5], ["Cu", "2c", 0.5, 0, 0.5], ["O", "4i", 0, 0.1785, 0], ["O", "4j", 0, 0.3149, 0.5], ["O", "8o", 0.2578, 0, 0.2561]], "relaxed_in": "r²SCAN", "starting_structure": "a measured one from the Crystallography Open Database"}, "ground_state": {"method": "r²SCAN", "program": "our DFT code", "energy_above_hull_meV_per_atom": 0, "magnetic_order": "none"}, "notes_on_the_results": {"notes": ["The remaining notes are on the crystal's structure and ground state.", "Learned potentials relaxed some other structures of this formula and put them higher, and DFT didn't calculate them, so one may still be lower."]}, "run_times": {"this_property": ["Our DFT code, r²SCAN single point with density of states (14 atoms, 5×5×5 k-mesh, 1,584-point k-mesh for the density of states): 18 s on 16 vCPUs (AMD EPYC)."]}}